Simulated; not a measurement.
{"formula": "Ti4SiC2Sb", "space_group": "P-6m2", "property": "optical response and colour of a metal", "method": {"name": "r²SCAN", "program": "dft", "known_error": "In our tests on 21 metals, its reflectance near 633 nm missed the measured one by 4 percentage points in the median, but by 19 to 28 in copper, TiN and AuAl₂, and in an earlier test by 38 in VN."}, "notes": ["The spectrum is that of independent particles, without local fields or spin–orbit coupling. The free electrons' damping isn't calculated, but taken as 0.1 eV. The transitions between bands are smeared by 0.1 eV, and their lifetimes, which would smooth peaks and dips, are left out.", "A reflectance is a flat surface's at normal incidence, and the colour is that of its mirror reflection in daylight. They and ε are means over polarisations. The film is free-standing and has that mean ε, and the sunlight is AM1.5G. The sphere is far smaller than the wavelength, and a value for a range is a mean over photon energy. The dip is the lowest clear local minimum from 390 to 750 nm, and its place is only rough.", "The lowest plasmon is taken as the first energy at which ε₁ rises through zero with an ε₂ under 2, or under 5 if that zero is sharp. The strongest peak of energy loss can lie far higher. Over 8 eV ε₁ often grazes zero, so the plasmon can be many eV wide, and another zero could have counted. Its energy hasn't been tested against measurement."], "structure": {"cell": {"a": 3.141, "c": 12.996}, "sites": [["Ti", "2g", 0, 0, 0.3276], ["Ti", "2h", "1/3", "2/3", 0.1528], ["Si", "1a", 0, 0, 0], ["C", "2i", "2/3", "1/3", 0.2419], ["Sb", "1d", "1/3", "2/3", 0.5]], "relaxed_in": "r²SCAN", "starting_structure": "a calculated one from the Open Quantum Materials Database"}, "values": {"unscreened_plasma_energy_of_free_electrons_eV": 4.83, "least_unscreened_plasma_energy_over_polarisations_eV": 3.41, "polarisation_of_plasmon_and_onset": "across c", "lowest_plasmon_eV": 17.07, "interband_onset_eV": null, "reflectance_percent": {"450 nm": 41, "550 nm": 50, "633 nm": 49, "650 nm": 49}, "permittivity_at_633_nm": {"ε1": 2.9, "ε2": 17}, "dip_in_reflectance": {"wavelength_nm": 430, "reflectance_percent": 40}, "interband_ε2": {"0.5 eV": 49, "0.75 eV": 36, "1 eV": 36, "1.25 eV": 21, "1.5 eV": 17, "2 eV": 17, "3 eV": 12, "5 eV": 11}, "colour_CIELAB": {"L*": 75, "a*": -3, "b*": 7, "C*": 8}, "sunlight_absorbed_by_an_opaque_piece_percent": 44, "daylight_through_a_10_nm_film_percent": 26, "width_of_hyperbolic_range_eV": 0.0, "absorption_of_a_small_sphere_in_water_um2_per_um3": {"400 to 700 nm": 14, "700 to 1350 nm": 6.5}, "mean_interband_ε2_from_800_to_2500_nm": 31}, "ground_state": {"method": "r²SCAN", "program": "dft", "energy_above_hull_meV_per_atom": 49, "magnetic_order": "none"}, "notes_on_the_results": {"notes": ["The free electrons' plasma energy is 4.83 eV (5.4 across c and 3.4 along c). The plasmon is given for light polarised across c, where the crystal conducts best. That polarisation's ε₁ first rises through zero at 1.58 eV, but with an ε₂ of 19 that is too damped to count as a plasmon. The lowest zero that is sharp, or has little loss, is the plasmon at 17.07 eV.", "Up to 8 eV, the mean ε₂ of the transitions between bands has a local peak of 19 at 3.3 eV. For light polarised across c, the ε₂ of the transitions between bands is already over 1 at 0.3 eV, the lowest energy that is looked at, so no onset is given. A clear window, in which it stays under 1 just above the plasmon, is looked for only where the plasmon lies under 5 eV.", "At 633 nm, depending on the polarisation, it reflects 51% across c and 45% along c, a contrast of 6 points.", "Between 0.5 and 5 eV, a small sphere of it in water absorbs with its most prominent peak at 2.72 eV, where its cross-section for each volume is 19 μm² per μm³ and ε is 0.23 + 14i for the polarisation that absorbs most. By 5 eV that cross-section has risen further, to 45. The sphere's plasmon needs ε₁ near −3.5 and a small ε₂.", "From 3.68 eV to 5.52 eV, ε₁ is negative for one polarisation and positive for another, and that is the widest of several such stretches. But to count as hyperbolic it has to be larger in size than ε₂ in both, and no such range is 0.05 eV wide. Within that stretch it comes nearest at 5.28 eV, where ε is −3.9 + 11i across c and 4.7 + 13i along c."]}, "run_times": {"this_property": ["r²SCAN single point with independent-particle optics (8 atoms, 784 k-points, 94 bands, k·p interpolation between the k-points): 66 s on 4 vCPUs (AMD EPYC)."]}}